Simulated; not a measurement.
{"formula": "Ca2Pt3ZnAl4", "space_group": "P-4m2", "property": "orbital make-up of the electronic states", "method": {"name": "r²SCAN, with Löwdin's projections of the states", "program": "our DFT code", "known_error": "In our tests on 61 crystals, our DFT code and VASP agreed within 0.05 eV on a centre and 1 point on a share nine times in ten, but another choice of orbitals often changes a share by 10 to 60% of itself, and typically moves a centre by 0.1 eV, or by 0.3 for an early metal's d and 0.7 for a metal's p."}, "notes": ["Our DFT code projects the states on free atoms' orbitals, made orthogonal by Löwdin's method, and our own script averages over energy, so counts and shares are approximate.", "A shell's centre is the mean energy of the middle 80% of its filled states, over all its element's atoms, and its marks are the means around their 10% and 90% points. Its count includes its share of the bonds, so a formally empty shell has one too.", "In our tests against measurement (in arXiv:1505.05245 and arXiv:2007.11150), r²SCAN put the d states of Zn and Cd 1.6 to 3.2 eV too high.", "Energies are from the Fermi level, and states are counted down to −12 eV, or −17 for Zn 3d and Al 3p. A shell may have gaps between its marks, so its centre is a mean and needn't be a level. Weight in a distant band can pull a mark far out, and the centre too.", "Densities of states are of both spins, and are converged to about 5%, except beside narrow peaks and in dips. Those at the Fermi level are averaged over about 0.1 eV, so beside a steep edge they take in its tail.", "The rest of the states lies in shells that aren't named, such as most elements' outer s, or in no orbital, as between the atoms. Most metals' empty p shells aren't projected on, so their neighbours' counts and shares take in part of that weight.", "The empty d shell of Ca is projected on for the shares, and not for the counts.", "The d shell of Ca is wide enough to take in part of the neighbours' states, so its weight at the Fermi level can be too high.", "These states are calculated without spin–orbit coupling, which would split Pt 5d."], "structure": {"cell": {"a": 4.2, "c": 10.621}, "sites": [["Ca", "2g", 0, 0.5, 0.2496], ["Pt", "1a", 0, 0, 0], ["Pt", "2g", 0, 0.5, 0.6324], ["Zn", "1b", 0.5, 0.5, 0], ["Al", "1c", 0.5, 0.5, 0.5], ["Al", "1d", 0, 0, 0.5], ["Al", "2g", 0, 0.5, 0.8674]], "relaxed_in": "r²SCAN", "starting_structure": "a calculated one from the Alexandria database"}, "values": {"filled_shells": {"Pt 5d": {"electrons_per_atom": 9.2, "centre_eV": -3.87, "lower_mark_eV": -5.2, "upper_mark_eV": -2.5}, "Zn 3d": {"electrons_per_atom": 9.9, "centre_eV": -7.73, "lower_mark_eV": -7.9, "upper_mark_eV": -7.4}, "Al 3p": {"electrons_per_atom": 2.4, "centre_eV": -3.29, "lower_mark_eV": -6.9, "upper_mark_eV": -0.4}}, "states_at_the_fermi_level_per_eV_per_atom": 0.48, "mean_states_per_eV_per_atom_in_ranges_from_the_fermi_level": {"−1.5 to 0 eV": 0.39, "−0.3 to 0 eV": 0.47, "0 to 0.3 eV": 0.46, "0 to 1.5 eV": 0.41}, "shares_at_the_fermi_level_percent": {"Al 3p": 47, "Ca 3d": 20, "Pt 5d": 16, "the rest": 18}, "states_at_the_fermi_level_per_eV_per_atom_of_its_element": {"Ca 3d": 0.48, "Pt 5d": 0.25, "Zn 3d": 0.015, "Al 3p": 0.56}}, "ground_state": {"method": "r²SCAN", "program": "our DFT code", "energy_above_hull_meV_per_atom": 34, "magnetic_order": "none"}, "notes_on_the_results": {"notes": ["Within 1.5 eV of the Fermi level the density of states, per eV and atom and averaged over about 0.1 eV, is highest (0.49) at −0.05 eV. Within 1.5 eV of the Fermi level it is lowest (0.27) at the upper end of that range."]}, "run_times": {"this_property": ["Our DFT code, r²SCAN single point with density of states, 2 runs (10 atoms, 324 k-points, 1,792-point k-mesh for the density of states): 24 to 26 s each on 16 vCPUs (AMD EPYC).", "Of these, the runs added for the analysis of the shells (methods run: r²SCAN) used 6.4 vCPU-minutes.", "Of these, the runs added for the analysis of the Fermi level (methods run: r²SCAN) used 6.9 vCPU-minutes.", "A calculation may also rest on runs that weren't added for it."]}}